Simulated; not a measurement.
{"formula": "K2BaPbF6", "space_group": "P2_1/c", "property": "relaxed structure and formation energy", "method": {"name": "r²SCAN", "program": "dft", "known_error": "On oxides and halides in our tests, it missed measured formation enthalpies by 0.07 eV per atom and volumes by 1% on average. Its competing phases and elements may have used any of our builds. Put on one zero, their energies agreed within 0.13 meV per atom in nine of ten, but about one magnetic run in fifty ended in another state."}, "notes": ["A learned potential took the relaxation's first steps, and DFT finished it. No distortion of lower symmetry was looked for, except any that an order of spins or orbitals brings, so the crystal may be unstable against one.", "The values with spin–orbit coupling rest on a further run, with no atom moved. All the others leave it out. In our tests on four compounds of Pb, formation energies lay 0.12 eV per atom below measured enthalpies on average without the coupling, and 0.03 below with it.", "The hull is built from a list of measured and predicted phases of these elements, in the same method. Most of those were relaxed by a learned potential and then loosely by DFT, which in a few left the potential's cell as it was.", "Without spin–orbit coupling, which lowers free atoms of Tl, Pb, Bi and Po, the cohesive energy is too high.", "A label such as F1 counts that element's sites, in the structure's order.", "The formation energy is relative to bcc K, bcc Ba, fcc Pb and F₂ molecules.", "Our list of phases has no other structure of this formula, so none was compared.", "Without spin–orbit coupling, the gap in r²SCAN of a halide of Tl or Pb is typically about 10% too narrow.", "With spin–orbit coupling a gap in r²SCAN is usually too narrow, so it needn't be nearer the real one than the gap without."], "values": {"formation_energy_eV_per_atom": -3.131, "energy_above_hull_meV_per_atom": 67, "cohesive_energy_eV_per_atom": 4.31, "band_gap_eV": 5.18, "gap_is_direct": true, "least_direct_gap_eV": 5.18, "density_g_per_cm3": 4.35, "volume_Å3_per_atom": 20.47, "magnetic_order": "none", "formation_energy_with_spin_orbit_eV_per_atom": -3.094, "band_gap_with_spin_orbit_eV": 4.7, "least_direct_gap_with_spin_orbit_eV": 4.7, "dimensions_of_bonding": 3, "is_polar": false, "nearest_neighbours_Å": {"Pb–F": 2.43, "Ba–F": 2.55, "K–F": 2.64}, "neighbours": {"K": "8 F (6 at 2.64 to 2.93 and 2 at 3.48 to 3.51 Å) [1 more F at 4.11 Å]", "Ba": "6 F (2 at 2.55, 2 at 2.56 and 2 at 2.60 Å) [BaF₆ octahedron, angles 84 to 96°]", "Pb": "6 F (2 at 2.43, 2 at 2.45 and 2 at 2.48 Å) [PbF₆ octahedron, angles 85 to 95°]", "F1": "1 Pb at 2.48 Å, 1 Ba at 2.60 Å and 2 K at 2.66 and 2.70 Å", "F2": "1 Pb at 2.43 Å, 1 Ba at 2.55 Å and 2 K at 2.64 and 2.93 Å", "F3": "1 Pb at 2.45 Å, 1 Ba at 2.56 Å and 3 K (1 at 2.64, 1 at 2.92 and 1 at 3.48 Å)"}, "shortest_distances_of_other_pairs_Å": {"K–Pb": 3.79, "K–Ba": 3.8}, "lowest_mixture_of_other_formulas": [{"formula": "KPbF3", "space_group": "R-3", "share_of_atoms": 0.5, "formation_energy_eV_per_atom": -2.714, "structure_is_from": "our own calculations"}, {"formula": "BaF2", "space_group": "Fm-3m", "share_of_atoms": 0.3, "formation_energy_eV_per_atom": -4.183, "structure_is_from": "the Materials Project"}, {"formula": "KF", "space_group": "Fm-3m", "share_of_atoms": 0.2, "formation_energy_eV_per_atom": -2.929, "structure_is_from": "the Materials Project"}], "energy_above_that_mixture_meV_per_atom": 67}, "structure": {"cell": {"a": 6.518, "b": 6.77, "c": 11.277, "beta": 124.66}, "sites": [["K", "4e", 0.2732, 0.0574, 0.7504], ["Ba", "2a", 0, 0, 0], ["Pb", "2d", 0.5, 0, 0.5], ["F", "4e", 0.1197, 0.0747, 0.2583], ["F", "4e", 0.2805, 0.6964, 0.0753], ["F", "4e", 0.3869, 0.2069, 0.0776]], "relaxed_in": "r²SCAN", "before_relaxation": {"source": "a calculated one from the Alexandria database", "space_group": "P2_1/c", "cell": {"a": 6.614, "b": 6.853, "c": 11.511, "beta": 124.72}, "sites": [["K", "4e", 0.2662, 0.0525, 0.7489], ["Ba", "2a", 0, 0, 0], ["Pb", "2d", 0.5, 0, 0.5], ["F", "4e", 0.1253, 0.0717, 0.2577], ["F", "4e", 0.2701, 0.6909, 0.0695], ["F", "4e", 0.3876, 0.2039, 0.0742]]}}, "notes_on_the_results": {"notes": ["Through its 6 F, Ba shares corners with 6 Pb. Through its 6 F, Pb shares corners with 6 Ba. That count leaves out K.", "No moments survive from a start with parallel spins.", "The band gap is direct, at the zone-boundary point k = (0.5, 0, 0). Here k is in the reciprocal axes of the conventional cell."]}, "run_times": {"relaxation_and_ground_state": ["The learned potential PET-MAD, first guess at the structure, which DFT may not use (20 atoms): 15 s on 4 vCPUs (AMD EPYC).", "r²SCAN single point, 2 runs (20 atoms): 18 s (18 k-points) and 44 s (24 k-points, spin-polarised) on 4 vCPUs (Intel Xeon).", "r²SCAN single point (20 atoms, 96 k-points): 14 s on 16 vCPUs (Intel Xeon).", "r²SCAN relaxation (20 atoms, 24 k-points, 4 steps): 8 s on 16 vCPUs (Intel Xeon).", "r²SCAN single point with band energies, 2 runs (20 atoms, 24 k-points): 10 s (bands at 79 k-points) and 10 s (bands at 32 k-points) on 16 vCPUs.", "r²SCAN single point with band energies (20 atoms, 24 k-points, bands at 10 k-points): 19 s on 4 vCPUs (Intel Xeon).", "r²SCAN+SOC single point with band energies, 2 runs (20 atoms, 18 k-points): 17 s (bands at 11 k-points) and 34 s (with a search for the band edges over many further k-points) on 16 vCPUs (Intel Xeon).", "Together these used 31 vCPU-minutes."]}}